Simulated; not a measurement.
{"formula": "Sc3O2N", "space_group": "Immm", "property": "band gap", "method": {"name": "HSE06, without phonons or spin–orbit coupling", "program": "dft", "known_error": "In our tests HSE06 closed several narrow gaps, of up to 0.3 eV, and an optical one of 0.75 eV. A zero can also be false where the real crystal has a lower symmetry."}, "notes": ["The calculation keeps the crystal's symmetry, so it could miss a gap that needs orbitals or charges to order, or atoms to pair."], "structure": {"cell": {"a": 3.151, "b": 4.453, "c": 9.493}, "sites": [["Sc", "2a", 0, 0, 0], ["Sc", "4i", 0, 0, 0.3407], ["O", "4j", 0.5, 0, 0.1677], ["N", "2d", 0.5, 0, 0.5]], "relaxed_in": "r²SCAN", "starting_structure": "a calculated one from the Alexandria database"}, "values": {"band_gap_eV": 0.0}, "ground_state": {"method": "r²SCAN", "program": "dft", "energy_above_hull_meV_per_atom": 17, "band_gap_eV": 0.0, "magnetic_order": "none"}, "run_times": {"this_property": ["HSE06 single point with band energies (6 atoms, 243 k-points, bands at 9 k-points): 85 s on 16 vCPUs (AMD EPYC)."]}}